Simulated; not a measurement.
{"step": "Si3H8* → SiH3SiH2SiH2* + H*", "face": "CsCl-type RuSi(110)", "about": "Part of a network of reactions for the thermal atomic layer deposition of RuSi on itself. The slab was cut from the crystal at rev-vdW-DF2's lattice (a = 2.931 Å), and is 6.3 Å thick, with its lowest 50% of atoms held and Ru and Si outermost. In rev-vdW-DF2 it had the lowest surface energy of 8 endings of 5 low-index faces that aren't polar, each in its smallest cell, at chemical potentials midway between those of the film's equilibria with its two neighbouring solids. In rev-vdW-DF2's tests of this slab with Cl, CO and an adatom, a finer k-mesh than the energies' moved an energy of adsorption by up to 0.03 eV (1.5%), a wider cell (where the site was the same) by 0.02 eV (1.1%), and more held layers by 0.04 eV (2.2%), where the percentages are of those energies' mean size. The film is taken to be this form of the crystal, though it may grow in another, or be amorphous.", "method": "Plane-wave PAW DFT in our DFT code. rev-vdW-DF2 made the structures and vibrations, from starts that learned potentials proposed, and r²SCAN+rVV10, optB88-vdW and RPBE are single points on those structures. optB88-vdW is close kin to rev-vdW-DF2, so their agreement shows little, and RPBE has no dispersion, so it binds large fragments too weakly. A star marks what is adsorbed. Each fragment is alone in its cell on a clean face, where a film that grows is crowded and rough. Energies are electronic, with no zero-point energy unless they say so. The slab is Ru32Si32, with its lowest 32 atoms held, in a cell of 0.97 nm² by 25 Å, with a dipole correction. Its k-mesh is 2×2 shifted for structures and 3×3 for energies, which are extrapolated from a Gaussian smearing of 0.2 eV. Each energy had a search for lower electronic states. rev-vdW-DF2's also tested for a magnet, and the other methods have spin only where it found one. Wavenumbers are with the slab held still, so by the reduced mass the stretch of a bond to one of its atoms is too low, by up to about half where that atom is much the lighter. Reactants and products are each at their lowest found, and apart, from runs that aren't among those timed here. For a metal complex that any cycle doses, a whole silane, H2, O2, O3 and N2O, that is only among the forms in which it lands from the gas. Free molecules and solids were relaxed in rev-vdW-DF2 too, in cells and meshes of their own, and each method has one cutoff for them and the slab. Atoms count as bonded within 1.22 times the sum of their covalent radii plus 0.1 Å, and hollows of different stacking aren't told apart.", "search": "The learned potential PET-MAD began 18 scans and 40 guesses with the bonds half made, and refined the lowest, which it also tried at 24 other places. Another learned potential climbed from 32 copies of the lowest tops. A second search began from a low pose of Si3H8* that DFT had relaxed. DFT tried 6 of the lowest paths, and a lower one may exist. Moves between sites and conformers are taken to be faster than the step. One calculator jumped between all these structures, which is the likely cause of any warning on its trajectory's energy.", "known_errors": ["Against 15 barriers of small molecules on Ru, Rh, Ir and NiAl, derived from measurements (three are those of functionals that match molecular beams, one of them RPBE), the mean absolute error was 0.41 eV (46% of the mean size) in rev-vdW-DF2, 0.50 (55%) in r²SCAN+rVV10, 0.35 (39%) in optB88-vdW and 0.16 (18%) in RPBE. On average rev-vdW-DF2 put the 7 from the gas 0.56 eV (77%) too low, the 5 splittings on the surface 0.29 eV (31%) too low and the 3 recombinations 0.28 eV (22%) too high. In rev-vdW-DF2, 29 differences between them of over 0.2 eV (0.87 on average) were 58% off, and 86% had the right sign. So rev-vdW-DF2 missed our pass mark (0.2 eV and 25%, with differences under 50% off and 85% right in sign). RPBE met it. Trends between faces are barely tested. No measured case had a halogen, a precursor or a large ligand, or was on Mo or a silicide.", "A random 162 steps were searched again on PET-MAD alone, about three times as hard and from another seed. In rev-vdW-DF2 its top was over 0.1 eV lower (about 14% of a typical barrier) in 24, and that much higher in 11. Only 10 of the lower ones were converged saddles that lead to the products, and those were at most 0.5 eV lower.", "As a test of the program alone, VASP made r²SCAN+rVV10 single points on the same structures for 1099 steps of smaller fragments without spin. Its barriers differed from our DFT code's by a mean 0.004 eV (0.6% of their mean size), and by at most 0.03."], "outcome": "The top is a saddle that was converged on DFT's forces, with a negative curvature along its mode. DFT relaxations from its two sides gave the structures before and after it. Those could stop at 0.05 eV/Å, so either may be a shelf and no true minimum.", "top_above_the_reactants_eV": {"r²SCAN+rVV10": 0.78, "optB88-vdW": 0.65, "RPBE": 0.78}, "top_above_the_free_molecule_eV": {"rev-vdW-DF2": -3.13, "r²SCAN+rVV10": -3.46, "optB88-vdW": -2.83, "RPBE": -1.58, "range": "1.88 eV, 68% of their mean size (0.63 eV without RPBE)", "signs": "agree"}, "rates": {"about": "By transition-state theory, at kT/h over the highest in free energy of the top and the two sides, with no tunnelling, diffusion or count of equivalent paths. Where two fragments meet, a constant is per site, and is to be multiplied by both coverages. The adsorbate's atoms vibrate harmonically on a rigid slab, with imaginary modes and those under 50 cm⁻¹ raised to that, which understates the entropy of what is loosely bound.", "°C": [200, 300, 400], "forward": {"rev-vdW-DF2_zero_point_change_to_the_top_eV": -0.05, "rev-vdW-DF2_prefactor_over_the_top_at_300_°C_per_s": "1.8e+12", "log10_rate_constant_per_s": {"rev-vdW-DF2": [4.9, 6.2, 7.1], "r²SCAN+rVV10": [4.5, 5.9, 6.8], "optB88-vdW": [5.8, 6.9, 7.7], "RPBE": [4.5, 5.8, 6.8], "range": [1.3, 1.1, 0.9], "range_without_RPBE": [1.3, 1.0, 0.9]}}, "backward": {"rev-vdW-DF2_zero_point_change_to_the_top_eV": 0.01, "rev-vdW-DF2_prefactor_over_the_top_at_300_°C_per_s": "8.9e+11", "log10_rate_constant_per_s": {"rev-vdW-DF2": [5.7, 6.8, 7.5], "r²SCAN+rVV10": [5.9, 7.0, 7.7], "optB88-vdW": [6.6, 7.5, 8.2], "RPBE": [5.2, 6.4, 7.2], "range": [1.4, 1.1, 1.0], "range_without_RPBE": [0.9, 0.7, 0.7]}}, "from_the_gas": {"about": "Of an ideal gas that is trapped at every collision, and then either leaves or takes this step, on 15 sites a nm².", "collisions_per_site_and_s_at_10_Pa": [8400.0, 7600.0, 7000.0], "log10_chance_per_collision": {"rev-vdW-DF2": [0.0, 0.0, 0.0], "r²SCAN+rVV10": [0.0, 0.0, 0.0], "optB88-vdW": [0.0, 0.0, 0.0], "RPBE": [0.0, 0.0, 0.0], "range": [0.0, 0.0, 0.0], "range_without_RPBE": [0.0, 0.0, 0.0]}}}, "in_rev-vdW-DF2": {"apart": {"Si3H8*": "Si to 2 Ru (×3); H to 1 Ru (×2)", "H*": "H to 1 Ru", "SiH3SiH2SiH2*": "Si to 2 Ru (×3); H to 1 Ru"}, "along_the_path": {"before": {"eV_against_the_top_on_the_structures_mesh": -0.79, "parting_Si1–H3_Å": 1.5, "bonded": "Si to 2 Ru (×3); H to 1 Ru (×2)"}, "top": {"eV_against_the_top_on_the_structures_mesh": 0.0, "parting_Si1–H3_Å": 2.35, "bonded": "Si to 2 Ru and 2 Si; H to 1 Si; H to 1 Ru (×2); Si to 2 Ru (×2)"}, "after": {"eV_against_the_top_on_the_structures_mesh": -0.1, "parting_Si1–H3_Å": 2.94, "bonded": "Si to 2 Ru and 1 Si; H to 1 Si; H to 1 Ru (×2); Si to 2 Ru (×2)"}}, "at_the_top": {"bonds_to_the_slab_Å": {"Si1–Ru(s)": [2.29, 2.38], "Si1–Si(s)": [2.59, 2.73], "H3–Si(s)": [1.55], "H4–Ru(s)": [1.72], "Si5–Ru(s)": [2.41, 2.45], "Si8–Ru(s)": [2.43, 2.54], "H9–Ru(s)": [1.74]}, "own_bonds_Å": {"Si1–H2": 1.49, "Si1–H4": 1.73, "Si1–Si5": 2.86, "Si5–H6": 1.5, "Si5–H7": 1.5, "Si5–Si8": 2.87, "Si8–H9": 1.71, "Si8–H10": 1.5, "Si8–H11": 1.5}, "bader_charge_e": 0.15, "bader_charges_e": {"Si1": 1.38, "Si5": 1.57, "Si8": 1.86}, "work_function_eV": {"clean": 5.14, "with_it": 4.85}, "d_band_centre_of_the_bonded_atoms_when_clean_eV": -1.33, "largest_move_of_a_slab_atom_Å": 0.83, "wavenumbers_cm-1": "108i 87 105 187 246 282 298 324 342 362 426 439 512 519 564 569 614 633 647 652 684 926 952 1026 1175 1552 1641 1797 2076 2079 2102 2112 2162", "structure_Å": "Si1 0.00 0.00 1.76; H2 -0.31 0.19 3.20; H3 1.83 -1.36 2.30; H4 -0.68 -1.59 1.67; Si5 1.82 2.20 1.98; H6 2.76 1.54 2.95; H7 0.74 2.79 2.84; Si8 3.53 4.50 2.03; H9 4.47 5.88 1.71; H10 2.59 5.22 2.96; H11 4.53 3.80 2.88; Si(s) -1.54 1.14 0.01; Si(s) 2.17 -1.34 0.79; Ru(s) -0.67 -1.42 -0.04; Ru(s) 1.22 0.86 0.01; Ru(s) 2.60 3.42 0.05; Ru(s) 4.41 5.72 -0.02"}}, "doubts": ["Some of these results are doubtful; see the notes after them."], "notes_on_the_results": {"doubts": ["The top moves an atom of the slab by 0.83 Å, so it doesn't simply lie on the face as that was cut.", "On PET-MAD the molecule broke as it landed in 82 of 112 tries, so it probably also has a faster way to split than this one."]}, "run_times": ["a search for a fragment's poses with the learned potential PET-MAD (75 atoms): 944 s on 16 vCPUs (AMD EPYC).", "a search for a step's saddles with the learned potential PET-MAD, 2 runs (75 atoms): 584 to 806 s each on 16 vCPUs (AMD EPYC, Intel Xeon).", "rev-vdW-DF2 search for a saddle and its ends in our DFT code, with the learned potential PET-MAD choosing the steps, 2 runs (75 atoms): 1,270 to 1,710 s each on 16 vCPUs (AMD EPYC).", "rev-vdW-DF2 relaxation of a slab in our DFT code (64 atoms): 22 s on 16 vCPUs (AMD EPYC).", "rev-vdW-DF2 single point on a slab in our DFT code, with a search for lower electronic states, 3 runs (64 to 75 atoms): 13 to 351 s each on 16 vCPUs (AMD EPYC, Intel Xeon).", "r²SCAN+rVV10 single point on a slab in our DFT code, with a search for lower electronic states, 2 runs (64 to 75 atoms): 79 to 136 s each on 16 vCPUs (AMD EPYC, Intel Xeon).", "optB88-vdW single point on a slab in our DFT code, with a search for lower electronic states, 2 runs (64 to 75 atoms): 22 to 81 s each on 16 vCPUs (AMD EPYC, Intel Xeon).", "RPBE single point on a slab in our DFT code, with a search for lower electronic states, 2 runs (64 to 75 atoms): 19 to 66 s each on 16 vCPUs (AMD EPYC, Intel Xeon).", "searches for saddles and their ends with a learned potential, and not DFT (75 atoms): 17 s on one shared H100.", "rev-vdW-DF2 force constants of an adsorbate by finite differences in our DFT code, 2 runs (75 atoms): 485 to 541 s each on 16 vCPUs (Intel Xeon)."]}